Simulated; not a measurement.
{"material": "GaN, as a (0001) film at +2% biaxial strain", "wanted": "its permittivity, stiffness and piezoelectric constants", "series": ["Wurtzites, in a cell of 48 formula units, as a film at +2% strain: the host changes", "GaN, in a cell of 48 formula units, as a film: the strain changes"], "method": "Plane-wave PAW DFT in our DFT code, at 0 K, in a neutral periodic cell of 48 formula units, Ga48N48, with a smooth cutoff centred at 570 eV (510 in HSE06). Structures were searched with the learned potential PET-MAD, and relaxed on the forces of r²SCAN+rVV10. The film is a bulk cell with no surfaces, whose plane is held at this strain from the same composition's stress-free wurtzite phase (positive is tensile). Its height is free. Values in r²SCAN, PBEsol and LDA are each relaxed again in that functional, on its own lattice. Gaps are between the last filled and the first empty level on four k-points that include Γ, after a search for lower electronic states, and HSE06's are on the r²SCAN+rVV10 structures. Optical permittivities and Born charges are by perturbation theory, on k-points that our DFT code refines. The ions' harmonic response, the stiffness and the Berry phases are by finite differences on a shifted 2×2×2 k-mesh.", "definitions": "Permittivities are relative and at fixed strain, stiffnesses are at fixed field, and piezoelectric constants are the proper ones. All are those of one domain, with no part from moving walls, hopping defects or a change of phase. Axis 3 is c, from a cation to the anion that it bonds along c, and the tensors are averaged about it. d33f = e33/C33 and e31f = e31 − e33·C13/C33 are a clamped film's, kt² = e33²/(e33² + ε₀·ε33·C33), and the sound speed is the longitudinal one at open circuit. Stiffnesses are the slopes of the stress in the strained state, and C13 is that of σ3. The effective polar frequency is that at which one vibration with all the Born charges' strength would give the ions' part of the permittivity. The shifts are means along axis 3, for a field or a strain along it, and linearity is tested only there. Coordinations are Hoppe's effective ones.", "known_errors": ["Mean errors of r²SCAN+rVV10 against measurements at room temperature, with marks that were set beforehand: undoped wurtzites' stiffness, 5% on 15 values (mark 10%); undoped wurtzites' piezoelectric constants, 17% on 6 values (mark 20%); undoped wurtzites' static permittivity, 8% on 5 values (mark 15%); d33 in wurtzite alloys other than AlScN, 57% on 4 values (mark 30%), which misses; their gain in d33, 37% on 6 changes with doping (mark 50%); wurtzites' optical permittivity, 12% on 11 values (mark 10%) and 37% on 5 changes with doping (mark 50%), which misses.", "For GaN alone, the sizes were off by these amounts: static permittivity +0 to +1% (2 values); stiffness −2 to +5% (5 values); optical permittivity +1% (1 value).", "Most alloys' measured values are films' or resonators', and laboratories differ by up to about half, so that error may not all be the method's. Strained films, GaN's piezoelectric constants and hosts other than AlN, GaN and ZnO weren't checked against measurements.", "Against denser k-meshes, in three alloys, the semilocal permittivities, stiffnesses and e33 moved by 0.2% at most, and the shears' e by under 2%.", "In 8 polar cells VASP, along our DFT code's patterns of shifts, differed on average by 12.6% in the ions' part of ε33, 1.2% in e33 and 0.3% in C33.", "In 12 nitride alloys, the standard deviation between two or three quasi-random arrangements was 0 to 8% in e33, 1 to 12% in d33f and 0 to 5% in ε33."], "phases": {"wurtzite": {"static_permittivity_33": {"r²SCAN+rVV10": 10.78, "r²SCAN": 10.85, "PBEsol": 11.48, "LDA": 10.97}, "static_permittivity_11": {"r²SCAN+rVV10": 10.2, "r²SCAN": 10.28, "PBEsol": 10.81, "LDA": 10.36}, "optical_permittivity_33": {"r²SCAN+rVV10": 5.57, "r²SCAN": 5.57, "PBEsol": 6.09, "LDA": 5.86}, "optical_permittivity_11": {"r²SCAN+rVV10": 5.57, "r²SCAN": 5.56, "PBEsol": 6.06, "LDA": 5.85}, "e33_C_per_m2": {"r²SCAN+rVV10": 1.02, "r²SCAN": 0.96, "PBEsol": 0.97, "LDA": 1.03}, "e31_C_per_m2": {"r²SCAN+rVV10": -0.25, "r²SCAN": -0.21, "PBEsol": -0.23, "LDA": -0.27}, "e15_C_per_m2": {"r²SCAN+rVV10": -0.21, "r²SCAN": -0.18, "PBEsol": -0.19, "LDA": -0.22}, "d33f_pm_per_V": {"r²SCAN+rVV10": 2.81, "r²SCAN": 2.67, "PBEsol": 2.85, "LDA": 2.82}, "e31f_C_per_m2": {"r²SCAN+rVV10": -0.5, "r²SCAN": -0.44, "PBEsol": -0.47, "LDA": -0.53}, "thickness_coupling_kt2_percent": {"r²SCAN+rVV10": 2.9, "r²SCAN": 2.6, "PBEsol": 2.7, "LDA": 2.9}, "C33_GPa": {"r²SCAN+rVV10": 362, "r²SCAN": 359, "PBEsol": 343, "LDA": 367}, "C11_GPa": {"r²SCAN+rVV10": 329, "r²SCAN": 326, "PBEsol": 310, "LDA": 331}, "C12_GPa": {"r²SCAN+rVV10": 106, "r²SCAN": 102, "PBEsol": 98, "LDA": 107}, "C13_GPa": {"r²SCAN+rVV10": 90, "r²SCAN": 87, "PBEsol": 84, "LDA": 91}, "C44_GPa": {"r²SCAN+rVV10": 100, "r²SCAN": 100, "PBEsol": 94, "LDA": 99}, "sound_speed_along_c_km_per_s": {"r²SCAN+rVV10": 7.91, "r²SCAN": 7.89, "PBEsol": 7.7, "LDA": 7.87}, "gap_eV": {"r²SCAN+rVV10": 2.12, "r²SCAN": 2.11, "PBEsol": 1.66, "LDA": 1.9, "HSE06": 3.0}, "lattice_constants_A": {"r²SCAN+rVV10": [3.24, 5.124], "r²SCAN": [3.247, 5.135], "PBEsol": [3.246, 5.136], "LDA": [3.216, 5.091]}, "what_explains_them_in_r²SCAN+rVV10": {"c_over_a": 1.581, "mean_u": 0.3815, "least_and_most_buckling_of_a_column_A": [0.61, 0.61], "volume_per_cation_site_A3": 23.3, "density_g_per_cm3": 5.968, "by_element": {"Ga": {"coordination": 4.0, "bond_A": 1.964, "bader_charge_e": 1.66, "born_charge_11_33_e": [2.66, 2.78], "shift_against_N_pm_per_MV_per_cm": 0.24, "shift_against_N_pm_per_percent_of_strain": 0.95}, "N": {"coordination": 4.0, "bond_A": 1.964, "bader_charge_e": -1.66, "born_charge_11_33_e": [-2.66, -2.78]}}, "mean_stress_in_the_plane_GPa": 8.4, "effective_polar_frequency_11_33_per_cm": [527, 518], "ions'_part_of_the_permittivity_33": {"linear": 5.21, "between fields of ±1 MV/cm": 5.21}, "with_the_ions_clamped": {"e33_C_per_m2": -0.8, "C33_GPa": 434}, "ions'_part_of_e33_C_per_m2": {"linear": 1.81, "between strains of ±0.5%": 1.81}}}}, "changes": {"from": "GaN, as a (0001) film at 0% biaxial strain", "the wurtzite phase's static permittivity along c": {"r²SCAN+rVV10": 0.24, "r²SCAN": 0.22, "PBEsol": 0.29, "LDA": 0.27, "methods_agree_on_the_sign": "yes"}, "the wurtzite phase's e33, in C/m²": {"r²SCAN+rVV10": 0.23, "r²SCAN": 0.23, "PBEsol": 0.22, "LDA": 0.22, "methods_agree_on_the_sign": "yes"}, "the wurtzite phase's d33 with its plane clamped, in pm/V": {"r²SCAN+rVV10": 0.85, "r²SCAN": 0.85, "PBEsol": 0.89, "LDA": 0.84, "methods_agree_on_the_sign": "yes"}, "the wurtzite phase's thickness coupling kt², in %": {"r²SCAN+rVV10": 1.3, "r²SCAN": 1.2, "PBEsol": 1.2, "LDA": 1.2, "methods_agree_on_the_sign": "yes"}, "the wurtzite phase's C33, in GPa": {"r²SCAN+rVV10": -42, "r²SCAN": -40, "PBEsol": -39, "LDA": -42, "methods_agree_on_the_sign": "yes"}}, "r²SCAN+rVV10_structure_of_the_wurtzite_phase": {"cell_A": [[9.721, 0.0, 0.0], [0.0, 11.225, 0.0], [0.0, 0.0, 10.249]], "fractional_positions": {"Ga": "0.0000 0.0000 0.0000; 0.1667 0.2500 0.0000; 0.0000 0.1667 0.2500; 0.1667 0.4167 0.2500; 0.0000 0.0000 0.5000; 0.1667 0.2500 0.5000; 0.0000 0.1667 0.7500; 0.1667 0.4167 0.7500; 0.0000 0.5000 0.0000; 0.1667 0.7500 0.0000; 0.0000 0.6667 0.2500; 0.1667 0.9167 0.2500; 0.0000 0.5000 0.5000; 0.1667 0.7500 0.5000; 0.0000 0.6667 0.7500; 0.1667 0.9167 0.7500; 0.3333 0.0000 0.0000; 0.5000 0.2500 0.0000; 0.3333 0.1667 0.2500; 0.5000 0.4167 0.2500; 0.3333 0.0000 0.5000; 0.5000 0.2500 0.5000; 0.3333 0.1667 0.7500; 0.5000 0.4167 0.7500; 0.3333 0.5000 0.0000; 0.5000 0.7500 0.0000; 0.3333 0.6667 0.2500; 0.5000 0.9167 0.2500; 0.3333 0.5000 0.5000; 0.5000 0.7500 0.5000; 0.3333 0.6667 0.7500; 0.5000 0.9167 0.7500; 0.6667 0.0000 0.0000; 0.8333 0.2500 0.0000; 0.6667 0.1667 0.2500; 0.8333 0.4167 0.2500; 0.6667 0.0000 0.5000; 0.8333 0.2500 0.5000; 0.6667 0.1667 0.7500; 0.8333 0.4167 0.7500; 0.6667 0.5000 0.0000; 0.8333 0.7500 0.0000; 0.6667 0.6667 0.2500; 0.8333 0.9167 0.2500; 0.6667 0.5000 0.5000; 0.8333 0.7500 0.5000; 0.6667 0.6667 0.7500; 0.8333 0.9167 0.7500", "N": "0.0000 0.0000 0.1908; 0.1667 0.2500 0.1908; 0.0000 0.1667 0.4408; 0.1667 0.4167 0.4407; 0.0000 0.0000 0.6908; 0.1667 0.2500 0.6907; 0.0000 0.1667 0.9408; 0.1667 0.4167 0.9407; 0.0000 0.5000 0.1908; 0.1667 0.7500 0.1908; 0.0000 0.6667 0.4408; 0.1667 0.9167 0.4408; 0.0000 0.5000 0.6907; 0.1667 0.7500 0.6908; 0.0000 0.6667 0.9407; 0.1667 0.9167 0.9408; 0.3333 0.0000 0.1908; 0.5000 0.2500 0.1908; 0.3333 0.1666 0.4407; 0.5000 0.4167 0.4407; 0.3333 0.0000 0.6908; 0.5000 0.2500 0.6908; 0.3333 0.1667 0.9408; 0.5000 0.4167 0.9408; 0.3333 0.5000 0.1907; 0.5000 0.7500 0.1907; 0.3333 0.6667 0.4408; 0.5000 0.9166 0.4408; 0.3333 0.5000 0.6908; 0.5000 0.7500 0.6908; 0.3333 0.6666 0.9407; 0.5000 0.9167 0.9408; 0.6667 0.0000 0.1908; 0.8333 0.2500 0.1908; 0.6667 0.1667 0.4408; 0.8333 0.4167 0.4408; 0.6667 0.0000 0.6908; 0.8333 0.2500 0.6907; 0.6667 0.1667 0.9408; 0.8333 0.4167 0.9407; 0.6667 0.5000 0.1908; 0.8333 0.7500 0.1908; 0.6667 0.6667 0.4408; 0.8333 0.9167 0.4408; 0.6667 0.5000 0.6908; 0.8333 0.7500 0.6908; 0.6667 0.6667 0.9408; 0.8333 0.9167 0.9408"}}, "run_times": ["one phase's search with PET-MAD, and its r²SCAN+rVV10 relaxations in our DFT code (96 atoms): 48 s on 4 vCPUs (AMD EPYC).", "one phase's r²SCAN+rVV10 relaxations in our DFT code as a clamped film, with starts and steps from PET-MAD (96 atoms): 68 s on 4 vCPUs (AMD EPYC).", "r²SCAN+rVV10 relaxations and responses to fields and strains, for 1 phase, in our DFT code (96 atoms): 107 s on one H100.", "the phases relaxed again in r²SCAN, in our DFT code, with steps from PET-MAD (96 atoms): 82 s on 4 vCPUs (AMD EPYC).", "r²SCAN relaxations and responses to fields and strains, for 1 phase, in our DFT code (96 atoms): 69 s on one H100.", "the phases relaxed again in PBEsol, in our DFT code, with steps from PET-MAD (96 atoms): 50 s on 4 vCPUs (AMD EPYC).", "PBEsol relaxations and responses to fields and strains, for 1 phase, in our DFT code (96 atoms): 84 s on one H200.", "the phases relaxed again in LDA, in our DFT code, with steps from PET-MAD (96 atoms): 69 s on 4 vCPUs (AMD EPYC).", "LDA relaxations and responses to fields and strains, for 1 phase, in our DFT code (96 atoms): 52 s on one H100.", "HSE06 single points in our DFT code, with a search for lower electronic states (96 atoms): 16 s on one H200."]}